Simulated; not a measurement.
{"formula": "CoSi4", "space_group": "P3_121", "property": "electric field gradients and quadrupole couplings", "method": {"name": "r²SCAN", "program": "dft", "known_error": "In our tests on 74 crystals, 83 quadrupole couplings of various elements lay typically 10% from the measured ones, and within 25% four times in five, though small ones can be far off."}, "notes": ["The gradients are for atoms at rest. Vzz is the tensor's principal value of largest size. A coupling is the size of eQVzz/h, for the isotope's tabulated quadrupole moment Q (Stone, IAEA, INDC(NDS)-0833, 2021). A site's number counts its element's sites in the structure's order.", "The remaining notes are on the crystal's structure and ground state.", "r²SCAN puts the magnetic metals Cr, Fe and Co too low in energy beside many of their compounds, so one that has been made can seem unstable, most of all where that element is among its competing phases."], "caution": "Some of these results are doubtful; see the notes after them.", "structure": {"cell": {"a": 5.713, "c": 7.243}, "sites": [["Co", "3a", 0.3115, 0, "1/3"], ["Si", "3b", 0.0569, 0, "5/6"], ["Si", "3b", 0.6077, 0, "5/6"], ["Si", "6c", 0.232, 0.4813, 0.9454]], "relaxed_in": "r²SCAN", "starting_structure": "a guess, made by putting other elements into a known structure and scaling its cell"}, "values": {"sites": {"Co": {"Vzz_1e21_V_per_m2": -1.96, "asymmetry": 0.74, "Vzz_axis": "at right angles to c", "isotope": "59Co", "quadrupole_coupling_size_MHz": 19.9, "highest_NQR_line_MHz": 4.03}, "Si1": {"Vzz_1e21_V_per_m2": -2.2, "asymmetry": 0.91}, "Si2": {"Vzz_1e21_V_per_m2": 1.37, "asymmetry": 0.7}, "Si3": {"Vzz_1e21_V_per_m2": 4.32, "asymmetry": 0.25}}}, "ground_state": {"method": "r²SCAN", "program": "dft", "energy_above_hull_meV_per_atom": 167, "magnetic_order": "none"}, "notes_on_the_results": {"notes": ["By Löwdin's projections, Co's d orbitals hold 8.06 electrons, and dxy + dx²−y² − (dxz + dyz)/2 − dz² is −0.10, with z along the axis of Vzz. These counts move charge from anions to cations, so they compare only between sites with like neighbours, and to about 0.03 electron. A positive imbalance makes Vzz more positive, but uneven p orbitals, which aren't counted, often outweigh it.", "At Si1, Si2 and Si3, a coarser mesh of k-points may change the gradient by up to a quarter, or by 0.04 × 10²¹ V/m² where it is small.", "Where the asymmetry is near 1, Vzz's sign and axis say little."]}, "run_times": {"this_property": ["r²SCAN single point with electric field gradients, 2 runs (15 atoms): 7 s (972 k-points) and 8 s (525 k-points) on 16 vCPUs (AMD EPYC).", "r²SCAN single point (15 atoms, 525 k-points): 11 s on 16 vCPUs (AMD EPYC).", "Together these used 6.9 vCPU-minutes."]}}